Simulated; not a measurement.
{"formula": "Cs2KMoF6", "space_group": "Fm-3m", "property": "orbital make-up of the electronic states", "method": {"name": "r²SCAN+U (U = 2.7 eV on Mo), with Löwdin's projections of the states", "program": "our DFT code", "known_error": "In our tests on eleven compounds of Cr to Ni, VASP's U, which acts on other orbitals than our DFT code's, gave the d states 1 to 9 points more of the valence edge, in one made the lowest empty state another band's, and moved the d states' centre up by up to 0.4 eV and the anion's p down by up to 0.6 in the five where those were compared, while another choice of orbitals often changes a share by 10 to 60% of itself."}, "notes": ["Our DFT code projects the states on free atoms' orbitals, made orthogonal by Löwdin's method, and our own script averages over energy, so counts and shares are approximate.", "A shell's centre is the mean energy of the middle 80% of its filled states, over all its element's atoms, and its marks are the means around their 10% and 90% points. Its count includes its share of the bonds, so a formally empty shell has one too.", "What a shell has below the lowest energy that is counted, as in the 2s bands of N, O and F, is left out, so its count can be short.", "Energies are from the valence-band top, and states are counted down to −12 eV, or −17 for Cs 5p and K 3p. A shell may have gaps between its marks, so its centre is a mean and needn't be a level. Weight in a distant band can pull a mark far out, and the centre too.", "The U lowers the filled states of the shell that it acts on and raises the empty ones, so these figures depend on its size.", "The shares of the highest filled and the lowest empty state are means over any states that are degenerate with them. Those within 0.3 eV can differ, since a flatter band nearby can outweigh that state.", "The empty d shell of Cs isn't projected on, so the other atoms' shares take in part of that weight.", "These states are calculated without spin–orbit coupling, which would split Cs 5p.", "The remaining notes are on the crystal's structure and ground state.", "The gap in r²SCAN+U may be too narrow, but a U on Mo or W can also open a gap in a crystal that is really a metal.", "r²SCAN+U can choose the wrong magnetic order, or give one to a crystal that really has none."], "caution": "Some of these results are doubtful; see the notes after them.", "values": {"filled_shells": {"Cs 5p": {"electrons_per_atom": 6.0, "centre_eV": -7.56, "lower_mark_eV": -7.8, "upper_mark_eV": -6.8}, "K 3p": {"electrons_per_atom": 6.0, "centre_eV": -12.15, "lower_mark_eV": -12.2, "upper_mark_eV": -12.1}, "Mo 4d": {"electrons_per_atom": 3.9, "centre_eV": -2.38, "lower_mark_eV": -5.3, "upper_mark_eV": 0.0}, "F 2p": {"electrons_per_atom": 5.7, "centre_eV": -4.01, "lower_mark_eV": -5.2, "upper_mark_eV": -3.3}}, "shares_within_0.3_eV_of_the_valence_band_top_percent": {"Mo 4d": 67, "F 2p": 30, "the rest": 3}, "shares_within_0.3_eV_of_the_conduction_band_bottom_percent": {"F 2p": 1, "the rest": 99}, "shares_of_the_highest_filled_state_percent": {"Mo 4d": 67, "F 2p": 31, "the rest": 2}, "shares_of_the_lowest_empty_state_percent": {"the rest": 100}, "other_spins_edge_below_the_valence_band_top_eV": 3.2, "other_spins_edge_above_the_conduction_band_bottom_eV": 0.19, "top_and_bottom_have_opposite_spins": false}, "structure": {"cell": {"a": 9.219}, "sites": [["Cs", "8c", 0.25, 0.25, 0.25], ["K", "4a", 0, 0, 0], ["Mo", "4b", 0.5, 0.5, 0.5], ["F", "24e", 0.2758, 0, 0]], "relaxed_in": "r²SCAN+U (U = 2.7 eV on Mo)", "starting_structure": "a calculated one from the Materials Project"}, "ground_state": {"method": "r²SCAN+U", "program": "our DFT code", "energy_above_hull_meV_per_atom": 0, "magnetic_order": "ferromagnetic", "kind_of_order_is_decided_in_this_method": false}, "notes_on_the_results": {"notes": ["The highest energy at which Cs 5p holds most of the states is −7.28 eV, and the next band begins 1.80 eV above that. The highest energy at which K 3p holds most of the states is −12.08 eV, and the next band begins 4.05 eV above that.", "The rest of the states lies in shells that aren't named, such as most elements' outer s, or in no orbital, as between the atoms. At the conduction-band bottom it is so large that the named shells are a poor description. Most metals' empty p shells aren't projected on, so their neighbours' counts and shares take in part of that weight.", "The remaining notes are on the crystal's structure and ground state.", "The magnetic order is undecided, since the lowest states are too close to rank with confidence.", "The gap depends on the order: in r²SCAN+U and on the same k-points, another state, with opposed spins and no net moment, has a gap that is 0.09 eV wider."]}, "run_times": {"this_property": ["Our DFT code, r²SCAN+U single point with density of states (10 atoms, 5×5×5 k-mesh, 11×11×11 k-mesh for the density of states, spin-polarised): 11 s on 16 vCPUs (AMD EPYC)."]}}